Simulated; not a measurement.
{"formula": "NaBaCr2F9", "space_group": "P2_1/c", "property": "magnetic ordering temperature, exchange couplings and magnons", "method": {"name": "r²SCAN+U (U = 1 eV on Cr) fit to collinear orders' energies, with a classical Monte Carlo", "program": "The DFT code and UppASD 6.0.2", "known_error": "On oxides and fluorides with a U it was mostly too low, and came within a quarter of the measured ordering temperature for 7 of 9 in our first test but only 1 of 11 in a second, where it gave 0.1 to 2 times the measured one, and it was far too high for a ferromagnetic iodide."}, "notes": ["These values belong to the calculated collinear order, which may well not be the real one, and another order would have others.", "The couplings are from the energies of collinear orders, with the relaxed crystal held. 13 runs were made, in cells of up to 104 atoms. The k-meshes have 8 to 16 points.", "The Curie–Weiss temperature is much rougher than an ordering temperature, and can have the wrong sign where couplings compete.", "A coupling's neighbours are the number of such pairs that an atom of its first site has, on average.", "With the same couplings, quantum spins S would have mean-field and Curie–Weiss temperatures (S + 1)/S times as large as these classical ones.", "With a U the couplings and magnons may still be too strong. Classical spins order too low, which can hide that in the temperature.", "An element's sites are numbered as they come in the structure.", "The remaining notes are on the crystal's structure and ground state.", "In our tests on five chlorides and bromides, the gap in r²SCAN with a U was up to 1.5 eV too narrow. We have tested no fluoride, whose gap may be several eV too narrow.", "r²SCAN+U can choose the wrong magnetic order, or give one to a crystal that really has none."], "caution": "Some of these results are doubtful; see the notes after them.", "structure": {"cell": {"a": 5.397, "b": 17.342, "c": 8.946, "beta": 125.41}, "sites": [["Na", "4e", 0.0575, 0.0395, 0.307], ["Ba", "4e", 0.1595, 0.7148, 0.9333], ["Cr", "4e", 0.3097, 0.1215, 0.0904], ["Cr", "4e", 0.4939, 0.5795, 0.7285], ["F", "4e", 0.0869, 0.5754, 0.4993], ["F", "4e", 0.1089, 0.0815, 0.558], ["F", "4e", 0.1244, 0.208, 0.9379], ["F", "4e", 0.2835, 0.1649, 0.2733], ["F", "4e", 0.3011, 0.6626, 0.3005], ["F", "4e", 0.3209, 0.0671, 0.9044], ["F", "4e", 0.3294, 0.5806, 0.8634], ["F", "4e", 0.4992, 0.0322, 0.2478], ["F", "4e", 0.4912, 0.1871, 0.7808]], "relaxed_in": "r²SCAN+U (U = 1 eV on Cr)", "starting_structure": "a measured one from the Crystallography Open Database"}, "values": {"neel_temperature_K": null, "mean_field_temperature_K": 10, "curie_weiss_temperature_K": 2.6, "model_keeps_the_order": true, "magnon_bandwidth_meV": 2.7, "fastest_magnon_speed_km_per_s": 0.34, "mean_spins_with_what_they_induce_μB": {"Cr1": 3.0, "Cr2": 3.0}, "chief_couplings": [{"pair": "Cr1–Cr2", "distance_Å": 3.64, "neighbours": 1, "spins": "opposed", "J_meV": -1.04}, {"pair": "Cr1–Cr2", "distance_Å": 3.64, "neighbours": 1, "spins": "parallel", "J_meV": 0.85}, {"pair": "Cr1–Cr2", "distance_Å": 3.64, "neighbours": 1, "spins": "parallel", "J_meV": 0.79}, {"pair": "Cr2–Cr2", "distance_Å": 4.96, "neighbours": 1, "spins": "opposed", "J_meV": 0.05}, {"pair": "Cr2–Cr2", "distance_Å": 5.24, "neighbours": 1, "spins": "opposed", "J_meV": 0.09}]}, "ground_state": {"method": "r²SCAN+U", "program": "dft", "energy_above_hull_meV_per_atom": 0, "magnetic_order": "antiferromagnetic", "kind_of_order_is_decided_in_this_method": false}, "notes_on_the_results": {"notes": ["They are fitted to E = −Σ J e·e over pairs of unit vectors, so a positive J favours parallel spins. There are 8 couplings, out to 5.4 Å, which take in those of longer bonds. Of the couplings, 3 are too small to tell from none, and taken as none. The fit misses the energies by 0.02 meV per spin, where those energies span 2.7 meV per spin.", "All of one atom's couplings add up to: Cr1 +2.68, Cr2 +2.54 meV. In such a sum each counts as positive where it favours this order. In the model, parallel spins lie 0.96 meV per spin above this order, with the structure held.", "In the model this order is stable against every small turn, so no spiral, canting or other order lies lower.", "In a classical Monte Carlo (UppASD) it orders at 0.47 K, against 10 K in mean field. Its couplings of over a twentieth of the strongest join the spins only into chains. The Monte Carlo's figure then rests on what little holds the order together, and on the shape of the sample that was simulated, so it isn't given as a value. Whether and where the real crystal orders would also depend on quantum fluctuations and on the anisotropy, which is left out.", "The magnons are from linear spin-wave theory without anisotropy. The long waves' speed in the slowest direction couldn't be settled.", "The remaining notes are on the crystal's structure and ground state.", "The magnetic order is undecided, since the lowest states are too close to rank with confidence."]}, "run_times": {"this_property": ["r²SCAN+U single point, 13 runs (spin-polarised): from 21 s (52 atoms, 16 k-points) to 40 s (104 atoms, 8 k-points) on 16 vCPUs (AMD EPYC), summing to 6.4 min.", "UppASD, classical Heisenberg Monte Carlo temperature scan with the model's ground state and spin waves (8 spins and 16 couplings per cell, supercells of some thousands of spins): 37 s on 16 vCPUs (AMD EPYC).", "Together these used 1.9 vCPU-hours."]}}